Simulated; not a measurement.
{"formula": "Ti5MnIr6", "space_group": "P2/m", "property": "plasma frequency and Fermi velocity", "method": {"name": "r²SCAN", "program": "The DFT code and BoltzTraP2 26.3.1", "known_error": "In our tests on 28 metals, its plasma frequencies missed the measured ones by 13% in the median and were mostly too high, most of all in the magnets Fe and FeSn, at 1.7 and 2.6 times the measured."}, "notes": ["BoltzTraP2 interpolated the bands from 3400 irreducible k-points. The sums over the Fermi surface are at 300 K, without spin–orbit coupling. The plasma frequency is Drude's, unscreened. All electrons are taken to have one mean free path λ, which isn't calculated. Correlations that make electrons heavier are left out.", "These are the figures of the magnetic order that is given, and can change much with that order.", "The remaining notes are on the crystal's structure and ground state.", "r²SCAN can give a metal moments that are too large, or that the real one lacks, and can choose the wrong order."], "structure": {"cell": {"a": 4.51, "b": 5.862, "c": 6.799, "beta": 100.19}, "sites": [["Ti", "1a", 0, 0, 0], ["Ti", "2m", 0.3121, 0, 0.6702], ["Ti", "2n", 0.3096, 0.5, 0.6783], ["Mn", "1b", 0, 0.5, 0], ["Ir", "2j", 0.5, 0.2485, 0], ["Ir", "4o", 0.1956, 0.2511, 0.3456]], "relaxed_in": "r²SCAN", "starting_structure": "a calculated one from the Alexandria database"}, "values": {"plasma_frequency_eV": 2.6, "rms_fermi_velocity_1e5_m_per_s": 2.34, "resistivity_times_mean_free_path_1e-16_ohm_m2": 19.4, "lowest_plasma_frequency_eV": 2.3, "highest_plasma_frequency_eV": 3.05, "resistivity_times_mean_free_path_along_best_axis_1e-16_ohm_m2": 14.1, "resistivity_times_mean_free_path_along_worst_axis_1e-16_ohm_m2": 24.0}, "ground_state": {"method": "r²SCAN", "program": "dft", "energy_above_hull_meV_per_atom": 7, "magnetic_order": "antiferromagnetic"}, "notes_on_the_results": {"notes": ["The plasma frequency is 3.05 eV at 26° from the normal to the bc plane, 2.40 along b and 2.30 at 4° from [10−1], with a root mean square of 2.60. On their own k-mesh, these sums have 0.70 states per eV and atom at the Fermi level.", "The resistivity times λ is 14.1 × 10⁻¹⁶ Ω m² at 27° from the normal to the bc plane, 23.7 along b and 24.0 at 4° from [10−1], with a harmonic mean of 19.4."]}, "run_times": {"this_property": ["r²SCAN single point with band energies, 29 runs (24 atoms, 270 k-points, spin-polarised): from 69 s (bands at 63 k-points) to 5.3 min (bands at 284 k-points) on 16 vCPUs, summing to 77 min.", "BoltzTraP2, band interpolation and Boltzmann transport, 4 runs (24 atoms): from 5 s (24 bands, 63 irreducible k-points) to 16 s (26 bands, 1,245 irreducible k-points) on 4 vCPUs (Intel Xeon), summing to 37 s.", "BoltzTraP2, band interpolation and Boltzmann transport (24 atoms, 26 bands, 3,400 irreducible k-points): 35 s on 32 vCPUs (Intel Xeon).", "Together these used 21 vCPU-hours."]}}